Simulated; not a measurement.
{"formula": "Rb3Na2US6", "space_group": "C2/m", "property": "plasma frequency and Fermi velocity", "method": {"name": "r²SCAN+rVV10", "program": "The DFT code and BoltzTraP2 26.3.1", "known_error": "In our tests on 28 metals, its plasma frequencies missed the measured ones by 13% in the median and were mostly too high, most of all in the magnets Fe and FeSn, at 1.7 and 2.6 times the measured."}, "notes": ["BoltzTraP2 interpolated the bands from 3876 irreducible k-points. The sums over the Fermi surface are at 300 K, without spin–orbit coupling. The plasma frequency is Drude's, unscreened. All electrons are taken to have one mean free path λ, which isn't calculated. Correlations that make electrons heavier are left out.", "In reality an actinide's 5f bands are much changed by spin–orbit coupling and by correlation, which are left out, so these figures are only a rough guide wherever those bands reach the Fermi level.", "These are the figures of the magnetic order that is given, and can change much with that order.", "The remaining notes are on the crystal's structure and ground state.", "r²SCAN+rVV10 can give a metal moments that are too large, or that the real one lacks, and can choose the wrong order."], "values": {"plasma_frequency_eV": 0.79, "rms_fermi_velocity_1e5_m_per_s": 0.86, "resistivity_times_mean_free_path_1e-16_ohm_m2": 75.2, "lowest_plasma_frequency_eV": 0.71, "highest_plasma_frequency_eV": 0.9, "resistivity_times_mean_free_path_along_best_axis_1e-16_ohm_m2": 62.2, "resistivity_times_mean_free_path_along_worst_axis_1e-16_ohm_m2": 92.3, "spin_polarisation_of_current_percent": -100}, "structure": {"cell": {"a": 7.162, "b": 12.369, "c": 7.803, "beta": 107.19}, "sites": [["Rb", "2a", 0, 0, 0], ["Rb", "4g", 0, 0.3188, 0], ["Na", "4h", 0, 0.1652, 0.5], ["U", "2d", 0, 0.5, 0.5], ["S", "4i", 0.276, 0, 0.7025], ["S", "8j", 0.2128, 0.352, 0.6921]], "relaxed_in": "r²SCAN+rVV10", "starting_structure": "a calculated one from the Alexandria database"}, "ground_state": {"method": "r²SCAN+rVV10", "program": "dft", "energy_above_hull_meV_per_atom": 88, "magnetic_order": "ferromagnetic"}, "notes_on_the_results": {"notes": ["The plasma frequency is 0.90 eV at 5° from the normal to the bc plane, 0.76 along b and 0.71 at 5° from c, with a root mean square of 0.79.", "The resistivity times λ is 62.2 × 10⁻¹⁶ Ω m² at 12° from the normal to the bc plane, 77.1 at 12° from c and 92.3 along b, with a harmonic mean of 75.2.", "The mean plasma frequency is 0.03 eV for the majority spin and 0.79 eV for the minority spin, which add in squares. In these sums the two spins have 0.00 and 0.89 states per eV and atom. With one relaxation time, the current's spin polarisation is 100%, in favour of the minority spin.", "The remaining notes are on the crystal's structure and ground state.", "The ground state's Fermi level lies about 0.2 eV below a gap of about 1.1 eV, with 1 hole between them for every 12 atoms."]}, "run_times": {"this_property": ["r²SCAN+rVV10 single point with band energies, 13 runs (12 atoms, 288 k-points, spin-polarised): from 36 s (bands at 75 k-points) to 3.8 min (bands at 320 k-points) on 16 vCPUs (Intel Xeon), summing to 18 min.", "BoltzTraP2, band interpolation and Boltzmann transport, 4 runs (12 atoms, 6 bands): from 3 s (75 irreducible k-points) to 10 s (1,379 irreducible k-points) on 4 vCPUs (AMD EPYC), summing to 22 s.", "BoltzTraP2, band interpolation and Boltzmann transport (12 atoms, 6 bands, 3,876 irreducible k-points): 38 s on 32 vCPUs (AMD EPYC).", "Together these used 5.1 vCPU-hours."]}}